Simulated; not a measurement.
{"formula": "ZrNi2Ga5", "space_group": "I4/mmm", "property": "optical response and colour of a metal", "method": {"name": "r²SCAN", "program": "dft", "known_error": "In our tests on 21 metals, its reflectance near 633 nm missed the measured one by 4 percentage points in the median, but by 19 to 28 in copper, TiN and AuAl₂, and in an earlier test by 38 in VN."}, "notes": ["The spectrum is that of independent particles, without local fields or spin–orbit coupling. The free electrons' damping isn't calculated, but taken as 0.1 eV. The transitions between bands are smeared by 0.1 eV, and their lifetimes, which would smooth peaks and dips, are left out.", "A reflectance is a flat surface's at normal incidence, and the colour is that of its mirror reflection in daylight. They and ε are means over polarisations. The film is free-standing and has that mean ε, and the sunlight is AM1.5G. The sphere is far smaller than the wavelength, and a value for a range is a mean over photon energy. The dip is the lowest clear local minimum from 390 to 750 nm, and its place is only rough.", "The lowest plasmon is taken as the first energy at which ε₁ rises through zero with an ε₂ under 2, or under 5 if that zero is sharp. The strongest peak of energy loss can lie far higher. Over 8 eV ε₁ often grazes zero, so the plasmon can be many eV wide, and another zero could have counted. Its energy hasn't been tested against measurement."], "structure": {"cell": {"a": 3.982, "c": 14.628}, "sites": [["Zr", "2a", 0, 0, 0], ["Ni", "4e", 0, 0, 0.2371], ["Ga", "2b", 0, 0, 0.5], ["Ga", "8g", 0, 0.5, 0.1472]], "relaxed_in": "r²SCAN", "starting_structure": "a calculated one from the Alexandria database"}, "values": {"unscreened_plasma_energy_of_free_electrons_eV": 4.38, "least_unscreened_plasma_energy_over_polarisations_eV": 3.39, "polarisation_of_plasmon_and_onset": "across c", "lowest_plasmon_eV": 15.26, "interband_onset_eV": null, "reflectance_percent": {"450 nm": 52, "550 nm": 54, "633 nm": 57, "650 nm": 58}, "permittivity_at_633_nm": {"ε1": 1.8, "ε2": 27}, "dip_in_reflectance": {"wavelength_nm": 400, "reflectance_percent": 49}, "interband_ε2": {"0.5 eV": 36, "0.75 eV": 36, "1 eV": 34, "1.25 eV": 26, "1.5 eV": 27, "2 eV": 26, "3 eV": 17, "5 eV": 11}, "colour_CIELAB": {"L*": 79, "a*": 2, "b*": 2, "C*": 3}, "sunlight_absorbed_by_an_opaque_piece_percent": 43, "daylight_through_a_10_nm_film_percent": 19, "width_of_hyperbolic_range_eV": 0.0, "absorption_of_a_small_sphere_in_water_um2_per_um3": {"400 to 700 nm": 12, "700 to 1350 nm": 4.4}, "mean_interband_ε2_from_800_to_2500_nm": 31}, "ground_state": {"method": "r²SCAN", "program": "dft", "energy_above_hull_meV_per_atom": 40, "magnetic_order": "none"}, "notes_on_the_results": {"notes": ["The free electrons' plasma energy is 4.38 eV (4.8 across c and 3.4 along c). The plasmon is given for light polarised across c, where the crystal conducts best. That polarisation's ε₁ first rises through zero at 0.88 eV, but with an ε₂ of 34 that is too damped to count as a plasmon. The lowest zero that is sharp, or has little loss, is the plasmon at 15.26 eV.", "For light polarised across c, the ε₂ of the transitions between bands is already over 1 at 0.3 eV, the lowest energy that is looked at, so no onset is given. A clear window, in which it stays under 1 just above the plasmon, is looked for only where the plasmon lies under 5 eV.", "At 633 nm, depending on the polarisation, it reflects 56% across c and 60% along c, a contrast of 4 points.", "The absorption of a small sphere of it in water has no strong, clear peak between 0.5 and 5 eV, but rises to 48 μm² per μm³ by 5 eV. The sphere's plasmon needs ε₁ near −3.5 and a small ε₂.", "From 2.56 eV to 3.79 eV, ε₁ is negative for one polarisation and positive for another, and that is the widest of several such stretches. But to count as hyperbolic it has to be larger in size than ε₂ in both, and no such range is 0.05 eV wide. Within that stretch it comes nearest at 3.39 eV, where ε is 3.9 + 18i across c and −4.3 + 20i along c."]}, "run_times": {"this_property": ["r²SCAN single point with independent-particle optics (8 atoms, 512 k-points, 110 bands, k·p interpolation between the k-points): 77 s on 4 vCPUs (AMD EPYC)."]}}